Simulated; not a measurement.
{"formula": "Sr7PoBr12", "space_group": "R-3", "property": "electric field gradients and quadrupole couplings", "method": {"name": "r²SCAN+rVV10", "program": "dft", "known_error": "In our tests on 74 crystals, 83 quadrupole couplings of various elements lay typically 10% from the measured ones, and within 25% four times in five, though small ones can be far off."}, "notes": ["The gradients are for atoms at rest. Vzz is the tensor's principal value of largest size. A coupling is the size of eQVzz/h, for the isotope's tabulated quadrupole moment Q (Stone, IAEA, INDC(NDS)-0833, 2021). A site's number counts its element's sites in the structure's order.", "Spin–orbit coupling is left out, which can move the gradients at and beside Po. In our tests it moved some heavy elements' by next to nothing, and Bi's in Bi₂Se₃ by over half.", "We haven't compared a gradient at Po with measurement, so the known error doesn't cover it.", "The remaining notes are on the crystal's structure and ground state.", "Nearly all the compounds of Po from which the hull is built are copies of like elements' compounds, so a missing competing phase is likelier than usual.", "Without spin–orbit coupling, the gap in r²SCAN+rVV10 of a compound of Pb, Bi or Po can be far wider than the real one, as it is in PbTe and Bi₂Te₃.", "With spin–orbit coupling a gap in r²SCAN+rVV10 is usually too narrow, so it needn't be nearer the real one than the gap without."], "caution": "Some of these results are doubtful; see the notes after them.", "structure": {"cell": {"a": 16.01, "c": 10.962}, "sites": [["Sr", "3a", 0, 0, 0], ["Sr", "18f", 0.0374, 0.1851, 0.3226], ["Po", "3b", 0, 0, 0.5], ["Br", "18f", 0.0338, 0.5798, 0.1576], ["Br", "18f", 0.0356, 0.1652, 0.8311]], "relaxed_in": "r²SCAN+rVV10", "starting_structure": "a guess, made by putting other elements into a known structure and scaling its cell"}, "values": {"sites": {"Sr1": {"Vzz_1e21_V_per_m2": -1.53, "asymmetry": 0.0, "isotope": "87Sr", "quadrupole_coupling_size_MHz": 11.3, "highest_NQR_line_MHz": 1.88}, "Sr2": {"Vzz_1e21_V_per_m2": 1.76, "asymmetry": 0.71, "isotope": "87Sr", "quadrupole_coupling_size_MHz": 13.0, "highest_NQR_line_MHz": 2.07}, "Po": {"Vzz_1e21_V_per_m2": 1.08, "asymmetry": 0.0}, "Br1": {"Vzz_1e21_V_per_m2": -8.45, "asymmetry": 0.66, "Vzz_axis": "at 89° to its shortest bond (to Sr)", "isotope": "79Br", "quadrupole_coupling_size_MHz": 63.1, "highest_NQR_line_MHz": 33.8}, "Br2": {"Vzz_1e21_V_per_m2": 2.07, "asymmetry": 0.92, "Vzz_axis": "at right angles to c", "isotope": "79Br", "quadrupole_coupling_size_MHz": 15.5, "highest_NQR_line_MHz": 8.75}}}, "ground_state": {"method": "r²SCAN+rVV10", "program": "dft", "energy_above_hull_meV_per_atom": 84, "magnetic_order": "none"}, "notes_on_the_results": {"notes": ["By Löwdin's projections, Br1's p orbital along the axis of Vzz holds 1.86 electrons, and the two across it 1.80 each on average; Br2's p orbital along the axis of Vzz holds 1.80 electrons, and the two across it 1.82 each on average. These counts move charge from anions to cations, so they compare only between sites with like neighbours, and to about 0.03 electron. In our tests an imbalance of under 0.2 electron followed the gradient poorly.", "Where the asymmetry is near 1, Vzz's sign and axis say little."]}, "run_times": {"this_property": ["r²SCAN+rVV10 single point with electric field gradients (20 atoms, 4×4×4 k-mesh): 24 s on 16 vCPUs (Intel Xeon).", "r²SCAN+rVV10 single point (20 atoms, 4×4×4 k-mesh): 24 s on 16 vCPUs (Intel Xeon).", "Together these used 13 vCPU-minutes."]}}